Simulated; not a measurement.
{"formula": "C10H14N2O8P2Zn2", "space_group": "P2_1/c", "property": "band gap under pressure", "method": {"name": "r²SCAN+rVV10, from cells of slightly less and more volume with the shape and atoms relaxed, at 0 K", "program": "dft", "known_error": "In our tests of r²SCAN on nine mostly stiff crystals without moments, the gap's dE/d ln V was on average 1.0 eV from the measured one and its dE/dP 7 meV per GPa, though a soft crystal's error per GPa can be many times that."}, "notes": ["Its molecules, chains or layers are only weakly bound to one another, so the modulus, and any slope per GPa, is rough.", "The remaining notes are on the crystal's structure and ground state.", "The gap in r²SCAN+rVV10 is typically 20 to 30% too narrow, by our tests."], "caution": "Some of these results are doubtful; see the notes after them.", "structure": {"cell": {"a": 11.209, "b": 5.072, "c": 16.4, "beta": 123.74}, "sites": [["N", "4e", 0.1903, 0.2025, 0.2478], ["H", "4e", 0.0542, 0.2454, 0.901], ["H", "4e", 0.0893, 0.5985, 0.7713], ["H", "4e", 0.1579, 0.1409, 0.5385], ["H", "4e", 0.2618, 0.6719, 0.5315], ["H", "4e", 0.2835, 0.0086, 0.7112], ["H", "4e", 0.4763, 0.5721, 0.7405], ["H", "4e", 0.4717, 0.6388, 0.8285], ["Zn", "4e", 0.3275, 0.2209, 0.8915], ["C", "4e", 0.0201, 0.5832, 0.6197], ["C", "4e", 0.0388, 0.0435, 0.0517], ["C", "4e", 0.0979, 0.0002, 0.2161], ["C", "4e", 0.1348, 0.255, 0.0857], ["C", "4e", 0.2077, 0.1713, 0.6832], ["P", "4e", 0.339, 0.6984, 0.9991], ["O", "4e", 0.2677, 0.072, 0.4623], ["O", "4e", 0.3251, 0.6459, 0.4148], ["O", "4e", 0.4587, 0.7199, 0.7705], ["O", "4e", 0.4926, 0.6749, 0.0885]], "relaxed_in": "r²SCAN+rVV10", "starting_structure": "a measured one from the Crystallography Open Database"}, "values": {"gap_slope_with_pressure_meV_per_GPa": -26.3, "gap_slope_with_log_volume_eV": 0.55, "least_direct_gap_slope_with_log_volume_eV": 0.54, "hydrostatic_bulk_modulus_GPa": 20.9}, "ground_state": {"method": "r²SCAN+rVV10", "program": "dft", "energy_above_hull_meV_per_atom": 185, "band_gap_eV": 3.03, "magnetic_order": "none"}, "notes_on_the_results": {"notes": ["With 2% less and more volume (steps of 0.02 in ln V), and the shape and atoms relaxed, the pressure changes by +0.45 and −0.38 GPa, which is a bulk modulus of 20.9 GPa. Each 1% of volume changes a by 0.68%, b by 0.18% and c by 0.48%, and the angles too.", "The r²SCAN+rVV10 gap changes by −13 meV when squeezed and by +9 meV when stretched, so dE/d ln V is 0.55 eV and dE/dP is −26.3 meV per GPa.", "The gap stays direct, so the least direct gap has nearly the same slope.", "A slope of under 1 eV in the volume is within the method's error, so even its sign is unsure."]}, "run_times": {"this_property": ["r²SCAN+rVV10 relaxation in a fixed cell, 9 runs (76 atoms, 60 k-points): from 22 s (4 steps) to 2.3 min (9 steps) on 16 vCPUs, summing to 12 min.", "r²SCAN+rVV10 single point with band energies, 3 runs (76 atoms, 12 k-points, bands at 50 k-points): 42 to 54 s each on 16 vCPUs (Intel Xeon), summing to 2.5 min.", "Together these used 4.0 vCPU-hours."]}}